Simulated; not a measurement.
{"formula": "La3ScTe6", "space_group": "Pnnm", "property": "electric field gradients and quadrupole couplings", "method": {"name": "r²SCAN+rVV10", "program": "dft", "known_error": "In our tests on 74 crystals, 83 quadrupole couplings of various elements lay typically 10% from the measured ones, and within 25% four times in five, though small ones can be far off."}, "notes": ["The gradients are for atoms at rest. Vzz is the tensor's principal value of largest size. A coupling is the size of eQVzz/h, for the isotope's tabulated quadrupole moment Q (Stone, IAEA, INDC(NDS)-0833, 2021). A site's number counts its element's sites in the structure's order.", "Spin–orbit coupling is left out, which can move the gradients at and beside Te. In our tests it moved some heavy elements' by next to nothing, and Bi's in Bi₂Se₃ by over half.", "The remaining notes are on the crystal's structure and ground state.", "With spin–orbit coupling a gap in r²SCAN+rVV10 is usually too narrow, so it needn't be nearer the real one than the gap without."], "caution": "Some of these results are doubtful; see the notes after them.", "structure": {"cell": {"a": 15.599, "b": 18.856, "c": 4.405}, "sites": [["La", "4g", 0.2456, 0.0978, 0], ["La", "4g", 0.3216, 0.8502, 0], ["La", "4g", 0.4482, 0.2811, 0], ["Sc", "2a", 0, 0, 0], ["Sc", "2c", 0, 0.5, 0], ["Te", "4g", 0.1029, 0.2434, 0], ["Te", "4g", 0.1255, 0.8936, 0], ["Te", "4g", 0.1847, 0.4782, 0], ["Te", "4g", 0.1888, 0.7112, 0], ["Te", "4g", 0.4131, 0.5774, 0], ["Te", "4g", 0.4748, 0.1026, 0]], "relaxed_in": "r²SCAN+rVV10", "starting_structure": "a guess, made by putting other elements into another crystal's structure, and relaxing or resizing it with learned potentials"}, "values": {"sites": {"La1": {"Vzz_1e21_V_per_m2": -5.23, "asymmetry": 0.07, "isotope": "139La", "quadrupole_coupling_size_MHz": 26.1, "highest_NQR_line_MHz": 5.58}, "La2": {"Vzz_1e21_V_per_m2": -6.01, "asymmetry": 0.63, "isotope": "139La", "quadrupole_coupling_size_MHz": 29.9, "highest_NQR_line_MHz": 6.15}, "La3": {"Vzz_1e21_V_per_m2": 3.02, "asymmetry": 0.39, "isotope": "139La", "quadrupole_coupling_size_MHz": 15.0, "highest_NQR_line_MHz": 3.17}, "Sc1": {"Vzz_1e21_V_per_m2": -3.14, "asymmetry": 0.15, "Vzz_axis": "towards a neighbouring Te", "isotope": "45Sc", "quadrupole_coupling_size_MHz": 16.7, "highest_NQR_line_MHz": 3.57}, "Sc2": {"Vzz_1e21_V_per_m2": -0.89, "asymmetry": 0.29, "Vzz_axis": "at 13° to its shortest bond (to Te)", "isotope": "45Sc", "quadrupole_coupling_size_MHz": 4.71, "highest_NQR_line_MHz": 1.0}, "Te1": {"Vzz_1e21_V_per_m2": -3.76, "asymmetry": 0.32}, "Te2": {"Vzz_1e21_V_per_m2": 4.88, "asymmetry": 0.85}, "Te3": {"Vzz_1e21_V_per_m2": -6.73, "asymmetry": 0.66}, "Te4": {"Vzz_1e21_V_per_m2": -5.6, "asymmetry": 0.34}, "Te5": {"Vzz_1e21_V_per_m2": -8.51, "asymmetry": 0.56}, "Te6": {"Vzz_1e21_V_per_m2": -3.34, "asymmetry": 0.82}}}, "ground_state": {"method": "r²SCAN+rVV10", "program": "dft", "energy_above_hull_meV_per_atom": 0, "magnetic_order": "none"}, "notes_on_the_results": {"notes": ["Where the asymmetry is near 1, Vzz's sign and axis say little.", "The remaining notes are on the crystal's structure and ground state.", "In r²SCAN+rVV10, a gap as narrow as this crystal's is often half the real one, or less."]}, "run_times": {"this_property": ["r²SCAN+rVV10 single point with electric field gradients (40 atoms, 28 k-points): 74 s on 16 vCPUs (Intel Xeon)."]}}